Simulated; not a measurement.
{"formula": "YRh3Si2", "space_group": "Imma", "property": "Seebeck coefficient against doping and temperature", "of": {"carriers": "electrons"}, "method": {"name": "Boltzmann equation at a constant relaxation time, on HSE06's bands with spin–orbit coupling, as our own script fitted them to its levels and r²SCAN's", "program": "The DFT code and BoltzTraP2 26.3.1", "known_error": "In our tests on five undoped semimetals at 300 K, it had the wrong sign in two, and missed the measured coefficients by 8 to 79 μV/K, while it gave another, Fe₂VAl, a false gap of about 1 eV. In later tests with the DFT code on ScAs and WSi₂, whose bands overlap by over 1 eV, it had the right signs, and missed their small coefficients by up to 7 μV/K. Our only test on a doped crystal whose bands overlap by over 0.1 eV in r²SCAN was Cu₃SbSe₄, which is really a semiconductor, and there it missed measured coefficients by up to 370 μV/K."}, "notes": ["BoltzTraP2 interpolated the bands from 771 k-points that symmetry leaves distinct, and misses further points near the edges by about 10 meV.", "Each mass is that of one parabolic band with as many electrons and the same conductivity or Seebeck coefficient. Those are of the electrons alone, and count the undoped crystal's own among them.", "The values without an axis are for grains of all orientations side by side.", "While one sign of carrier conducts, the coefficient depends on how the relaxation time changes with energy, and not on its length. The second set of values has scattering in proportion to the density of states, which in doped crystals missed measurements by more, nearly always falling short, and sometimes had the wrong sign. Among undoped semimetals it had the measured sign in CoSi, NbP, NbAs, TaAs and ScAs, but on r²SCAN's bands not in Fe₂VAl.", "Doping only moves the Fermi level in the static crystal's bands, which is crude at 10²¹ per cm³. Phonon drag and polarons are left out, and whether the crystal can be so doped or so heated isn't calculated."], "caution": "Some of these results are doubtful; see the notes after them.", "structure": {"cell": {"a": 7.133, "b": 9.571, "c": 5.522}, "sites": [["Y", "4e", 0, 0.25, 0.7081], ["Rh", "4c", 0.25, 0.25, 0.25], ["Rh", "8f", 0.2848, 0, 0], ["Si", "8h", 0, 0.078, 0.1954]], "relaxed_in": "r²SCAN", "starting_structure": "a calculated one from the Materials Project"}, "values": {"seebeck_coefficient_microvolt_per_K": null}, "ground_state": {"method": "r²SCAN", "program": "dft", "energy_above_hull_meV_per_atom": 0, "magnetic_order": "none"}, "notes_on_the_results": {"notes": ["The fit to HSE06's levels misses by more than our check allows. So the figures are only a guide, and aren't counted as this crystal's values.", "The bands are r²SCAN's, corrected by a fit to HSE06's own levels at 62 k-points. Near the edges the fit misses a point that is left out of it by about 36 meV, on average.", "The bands have an overlap of 0.61 eV, against an overlap of 0.61 eV in r²SCAN with spin–orbit coupling. A narrow gap or an overlap can change much with the method, and these results with it. HSE06 was made self-consistent on a thin k-mesh, which can widen a narrow gap by about 0.05 eV.", "Within 0.3 eV of their bottom, the conduction bands have minima at a point near k = (0.71, 0.07, 0.07) (4 valleys) and at a point near k = (0, 0.01, 0.35) (2 valleys, 0.30 eV higher). Here k is in the reciprocal axes of the conventional cell. Valleys with a barrier of under 15 meV between them count as one.", "If the real crystal has a gap, even HSE06 may leave it too narrow or closed, since the structure was relaxed without one, which can move the bonds that set it.", "The undoped crystal's own electrons and holes change the coefficient by 10 μV/K or more up to 10²¹ per cm³ at 300 K, up to 10²¹ at 600 K and up to 10²¹ at 900 K, and the second set's often at heavier doping and lower temperature too. Those values, of which some even have their sign reversed, hang on the overlap, and on giving electrons and holes the same relaxation time.", "The undoped values hang on the overlap, and the coefficient above all on the assumption that electrons and holes have the same relaxation time. At 900 K the two sets disagree even in its sign, so the bands alone don't settle it.", "The highest power factor is sought among the dopings of 10¹⁷ to 10²¹ per cm³ that give the coefficient the carriers' own sign, and leave the Fermi level within 0.5 eV of the overlap. At 600 and 900 K it is still rising at one of those limits. At 300 K there is no such doping. At 600 and 900 K its coefficient is under 100 μV/K in size, so the carriers' own conduction of heat would leave a poor thermoelectric.", "The remaining notes are on the crystal's structure and ground state.", "Learned potentials relaxed some other structures of this formula and put them higher, and DFT didn't calculate them, so one may still be lower."]}, "run_times": {"this_property": ["r²SCAN+SOC single point with band energies, 14 runs (12 atoms, 288 k-points): from 17 s (bands at 8 k-points) to 47 s (bands at 88 k-points) on 16 vCPUs (AMD EPYC), summing to 7.4 min.", "Gaussian-process model of a hybrid's correction to the bands, 5 runs: 2 s each on 4 vCPUs (Intel Xeon), summing to 10 s.", "HSE06+SOC single point with band energies, 4 runs (12 atoms, 3×3×3 k-mesh, light settings): from 7.7 min (bands at 12 k-points) to 11 min (bands at 18 k-points) on 16 vCPUs (AMD EPYC), summing to 35 min.", "BoltzTraP2, band interpolation and Boltzmann transport (12 atoms, 11 bands, 771 irreducible k-points): 21 s on 4 vCPUs (Intel Xeon).", "BoltzTraP2, band interpolation and search for valleys (12 atoms, 11 bands, 771 irreducible k-points): 16 s on 4 vCPUs (Intel Xeon).", "Together these used 11 vCPU-hours."]}}